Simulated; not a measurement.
{"fragment": "H2", "formula": "H2", "covered_by": "H*, 14 in the cell, or 14.9 a nm²", "face": "NiAl(110)", "about": "Part of a network of reactions for the thermal atomic layer deposition of NiAl on itself. The slab was cut from the crystal at rev-vdW-DF2's lattice (a = 2.881 Å), and is 6.2 Å thick, with its lowest 50% of atoms held and Al and Ni outermost. In rev-vdW-DF2 it had the lowest surface energy of 8 endings of 5 low-index faces that aren't polar, each in its smallest cell, at chemical potentials midway between those of the film's equilibria with its two neighbouring solids. In rev-vdW-DF2's tests of this slab with Cl, CO and an adatom, a finer k-mesh than the energies' moved an energy of adsorption by up to 0.02 eV (1.2%), a wider cell (where the site was the same) by 0.01 eV (1.1%), and more held layers by 0.04 eV (2.9%), where the percentages are of those energies' mean size.", "method": "Plane-wave PAW DFT in our DFT code. rev-vdW-DF2 made the structures and vibrations, from starts that learned potentials proposed, and r²SCAN+rVV10, optB88-vdW and RPBE are single points on those structures. optB88-vdW is close kin to rev-vdW-DF2, so their agreement shows little. RPBE has no dispersion, so it binds large fragments too weakly, to the slab and to each other. A star marks what is adsorbed. Energies are electronic, with no zero-point energy unless they say so. PET-MAD ran with D3 dispersion. The slab is Al32Ni32, with its lowest 32 atoms held, in a cell of 0.94 nm² by 22.5 Å, with a dipole correction. Its k-mesh is 2×2 shifted for structures and 3×3 for energies, which are extrapolated from a Gaussian smearing of 0.2 eV. Each energy had a search for lower electronic states. rev-vdW-DF2's also tested for a magnet, and the other methods have spin only where it found one. In a bond or a structure the slab's atoms are marked (s) and the layer's (l), and z is from the slab's highest atom under the layer alone. Atoms count as bonded within 1.22 times the sum of their covalent radii plus 0.1 Å, and hollows of different stacking aren't told apart. Wavenumbers are with the slab held still, so by the reduced mass the stretch of a bond to one of its atoms is too low, by up to about half where that atom is much the lighter. The layer is held still too, so the stretch of a heavy atom's bond to one of its light atoms can be several times too low. The layer's copies are spectators, and whatever the equation names is added to them. Every structure has that same count, which stay whole on the slab but are arranged anew, and its energy is taken against the layer alone, as its own search arranged it, which needn't be the lowest way. What is added can squeeze the spectators into the rest of a small cell, which can cost more than on a wide face at this coverage. Only a metal atom that is added, bare or in a complex, may bond to spectators, and not if one of its ligands is their like. Any other bond to one counts as another species, and so as another step. Whether such a layer would form, or last at a process's temperature, isn't tested here.", "the_layer_alone_in_rev-vdW-DF2": {"copies_by_their_bonds": {"H to 1 Al and 2 Ni": 6, "H to 1 Al and 1 Ni": 4, "H to 2 Al and 1 Ni": 4}}, "known_errors": ["Against 9 binding energies of H, O and small molecules on Ru, Rh and Ir, derived from measurements, the mean absolute error was 0.33 eV (29% of the mean size) in rev-vdW-DF2, 0.49 (43%) in r²SCAN+rVV10, 0.33 (29%) in optB88-vdW and 0.29 (25%) in RPBE. In rev-vdW-DF2, all of them were too strong. RPBE's error is mostly that of NH₃ and two alkanes, which it binds too weakly or not at all. In rev-vdW-DF2, 7 differences between them of over 0.2 eV (0.61 on average) were 25% off, and 100% had the right sign. So rev-vdW-DF2 missed our pass mark (0.2 eV and 25%, with differences under 50% off and 85% right in sign). Trends between faces are barely tested. No measured case had a halogen, a precursor or a large ligand, or was on Mo or a compound.", "That check is of clean faces. Among spectators only two values were checked, water's binding among O on Ru and CO's barrier to burning among O on Rh (with 0.44 of a layer, against the measured 0.5), and the mean absolute error was 0.18 eV (20% of the mean size) in rev-vdW-DF2, 0.33 (37%) in r²SCAN+rVV10, 0.18 (21%) in optB88-vdW and 0.27 (30%) in RPBE. These are too few for a pass.", "A lower arrangement may exist. A fragment that is no step's reactant has seldom had such a start.", "Of 161 random states and tops on covered faces, a search twice as long from another seed found one lower by over 0.1 eV for 29 (18%), by 1.12 eV at most, and only a higher one for 25. It found one for 1 of the 2 that had none.", "In 14 random cases with no spin in the narrower cells, VASP's r²SCAN+rVV10 gave the saddles' heights over their two ends within 0.008 eV of this program's on average (1.0% of their mean size), and 0.04 eV at worst."], "search": "The learned potential PET-MAD relaxed 56 starts, and then 48 changes to the lowest. The starts brought the free molecule down onto the layer or into a hole in it, or took its poses from the clean face, so a lower form may lie behind a barrier. Some were set aside, as it left the surface (2 starts). Another learned potential relaxed the lowest again. DFT relaxed 5 of the proposed structures.", "reaction": "H2(g) → H2*", "its_energy_eV": {"covered": {"rev-vdW-DF2": -0.1, "r²SCAN+rVV10": -0.1, "optB88-vdW": -0.1, "RPBE": -0.04, "range": "0.06 eV, of values near zero (0.00 eV without RPBE)", "signs": "agree"}, "clean": {"rev-vdW-DF2": -0.04, "r²SCAN+rVV10": -0.04, "optB88-vdW": -0.05, "RPBE": 0.01}}, "rise_from_the_clean_face_eV": {"rev-vdW-DF2": -0.06, "r²SCAN+rVV10": -0.06, "optB88-vdW": -0.04, "RPBE": -0.05, "range": "0.02 eV, of values near zero (0.02 eV without RPBE)", "signs": "agree"}, "in_rev-vdW-DF2": {"bonded": "it lies clear of the slab", "bonded_on_the_clean_face": "no bond to the slab", "bonds_to_the_slab_Å": "none, and the nearest contact is 3.72 Å", "own_bonds_Å": {"H1–H2": 0.75}, "bader_charge_e": -0.0, "bader_charges_e": {"H1": -0.0, "H2": -0.0}, "work_function_eV": {"the_layer_alone": 4.64, "with_it": 4.63}, "wavenumbers_cm-1": "48i 66 80 135 160 4286", "to_the_nearest_spectators_Å": ["H2–H(l) 2.95", "H1–H(l) 2.98", "H2–H(l) 3.01"], "structure_Å": "H1 0.00 0.00 3.55; H2 -0.72 0.21 3.60; H(l) -1.85 -0.35 0.93; H(l) 0.79 -0.70 0.77; H(l) -0.59 1.81 1.05"}, "run_times": ["a search for a fragment's layers with the learned potential PET-MAD (86 atoms): 990 s on 16 vCPUs (AMD EPYC).", "anneals by molecular dynamics, and relaxations with a learned potential, and not DFT (78 atoms): 117 s on one shared H100.", "relaxations with a learned potential, and not DFT, 2 runs (78 to 80 atoms): 1 s each on one shared H100.", "rev-vdW-DF2 relaxation of a slab in our DFT code, 10 runs (78 to 80 atoms): 25 to 96 s each on 16 vCPUs (AMD EPYC, Intel Xeon).", "rev-vdW-DF2 single point on a slab in our DFT code, with a search for lower electronic states, 3 runs (78 to 80 atoms): 14 to 278 s each on 16 vCPUs (AMD EPYC, Intel Xeon).", "a search for a fragment's poses with the learned potential PET-MAD (66 atoms): 73 s on 16 vCPUs (AMD EPYC).", "a search for a fragment's poses among spectators with the learned potential PET-MAD (80 atoms): 285 s on 16 vCPUs (AMD EPYC).", "r²SCAN+rVV10 single point on a slab in our DFT code, with a search for lower electronic states, 2 runs (78 to 80 atoms): 75 to 172 s each on 16 vCPUs (AMD EPYC, Intel Xeon).", "optB88-vdW single point on a slab in our DFT code, with a search for lower electronic states, 2 runs (78 to 80 atoms): 23 to 66 s each on 16 vCPUs (AMD EPYC, Intel Xeon).", "RPBE single point on a slab in our DFT code, with a search for lower electronic states, 2 runs (78 to 80 atoms): 20 to 40 s each on 16 vCPUs (AMD EPYC, Intel Xeon).", "rev-vdW-DF2 force constants of an adsorbate by finite differences in our DFT code (80 atoms): 148 s on 16 vCPUs (Intel Xeon)."]}